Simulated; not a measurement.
{"material": "amorphous Al₆₁La₂₅Zr₁₄ oxide", "nominal_atomic_percent": {"Al": 23.74, "La": 9.73, "O": 61.09, "Zr": 5.45}, "how_its_cells_were_made": "The learned potential PET-MAD-S 1.6 cooled 6 melts of about 101 atoms (starting temperature 3300 to 3900 K) at 72 to 85 K/ps, with its pressure corrected to DFT's, to 45% of their starting temperature, and then to 300 K in a few ps. VASP, in r²SCAN+rVV10 without spin, then relaxed each glass's atoms and volume at 0 K. Springs kept the hot anions from pairing. So fast a quench leaves more disorder than a real glass has, and the composition may really crystallise or unmix.", "cell": "Number 3 of 6. One cell's values scatter about the glass's.", "atoms_in_the_cell": {"Al": 24, "La": 10, "O": 61, "Zr": 5}, "structure": {"method": "A learned potential's quench, last relaxed in r²SCAN+rVV10 by our DFT code.", "cubic_cell_side_angstrom": 10.958, "positions_angstrom": {"Al": [[10.37, 3.7, 3.36], [1.39, 0.02, 0.41], [8.46, 1.92, 1.45], [3.48, 2.1, 6.35], [2.63, 10.06, 5.65], [1.2, 1.28, 2.81], [7.08, 4.99, 7.52], [6.09, 9.4, 1.81], [10.91, 5.47, 8.6], [10.8, 8.82, 4.91], [8.25, 3.04, 5.57], [6.32, 10.07, 9.6], [9.26, 7.63, 7.84], [1.76, 5.12, 6.34], [4.14, 7.16, 0.84], [0.67, 0.29, 8.61], [3.47, 10.11, 2.42], [0.53, 8.42, 1.68], [3.49, 0.64, 9.01], [5.56, 9.01, 6.93], [5.43, 3.95, 5.13], [1.91, 5.94, 0.25], [9.59, 10.54, 3.03], [0.16, 6.46, 4.08]], "La": [[4.04, 4.56, 8.69], [3.89, 7.25, 4.87], [4.76, 1.85, 0.75], [6.74, 4.85, 2.35], [7.32, 6.79, 10.12], [2.14, 8.1, 8.32], [2.86, 4.23, 2.94], [8.28, 2.86, 9.53], [0.34, 2.24, 6.21], [6.31, 0.74, 4.27]], "O": [[8.34, 1.28, 5.69], [1.18, 9.12, 5.97], [7.01, 9.51, 0.24], [9.77, 3.5, 4.96], [2.9, 6.23, 7.12], [3.8, 9.1, 6.67], [5.27, 10.92, 2.24], [0.65, 1.46, 1.12], [0.3, 4.58, 7.13], [2.84, 0.84, 2.4], [4.96, 0.14, 9.79], [2.26, 10.51, 8.34], [9.28, 3.35, 2.06], [0.88, 2.04, 8.67], [4.83, 3.28, 2.39], [6.9, 8.95, 3.26], [4.68, 5.22, 4.17], [10.59, 5.36, 2.89], [2.93, 6.29, 1.77], [0.23, 10.4, 10.11], [4.76, 2.31, 5.23], [0.45, 6.99, 0.62], [9.0, 1.02, 0.05], [8.99, 8.5, 9.4], [0.95, 2.82, 3.6], [1.24, 4.4, 1.05], [9.49, 5.52, 9.64], [6.96, 3.34, 4.45], [9.26, 9.55, 4.41], [5.92, 8.69, 8.63], [0.0, 7.17, 8.03], [9.99, 9.5, 1.54], [6.47, 4.69, 9.19], [7.73, 0.03, 8.95], [10.03, 7.21, 5.22], [2.57, 1.0, 10.5], [8.1, 3.57, 7.22], [5.98, 7.77, 5.77], [1.67, 5.8, 4.73], [7.07, 2.69, 0.67], [8.37, 5.92, 1.04], [5.68, 6.4, 0.79], [3.34, 3.53, 10.61], [7.97, 6.46, 7.62], [3.36, 9.56, 4.09], [0.58, 8.06, 3.39], [2.39, 0.83, 5.84], [3.92, 2.04, 8.04], [5.57, 4.69, 6.7], [6.38, 10.47, 6.33], [10.26, 3.37, 10.55], [1.87, 9.57, 1.35], [10.33, 0.26, 7.44], [8.65, 8.82, 6.71], [3.2, 6.95, 10.28], [0.16, 0.17, 3.63], [7.64, 6.14, 4.02], [1.38, 5.12, 9.61], [8.29, 0.72, 2.7], [4.43, 8.73, 1.58], [2.53, 3.56, 6.2]], "Zr": [[8.37, 10.73, 7.02], [7.82, 7.85, 4.77], [10.11, 5.13, 0.71], [1.32, 2.9, 10.53], [9.15, 10.04, 10.66]]}}, "density": {"method": "The volume that VASP's r²SCAN+rVV10 gave after the learned potential's quench.", "known_error": "It was 4% from the measured density (root mean square) in 45 oxide glasses and dense films.", "g_per_cm3": 4.38}, "thermal_conductivity": {"method": "Calculated by the harmonic theory of Allen and Feldman, in r²SCAN+rVV10 without spin, by our plane-wave PAW DFT code. That relaxed the cell's atoms again at its volume, to 0.003 eV/Å, and found its force constants by perturbation theory, at 500 eV and Γ. They were interpolated to 4×4×4 wavevectors, with the long-ranged forces of the Born charges. A mode's diffusivity sums its couplings to the others by the heat flux, and we gave that sum's delta function a Gaussian's standard deviation of 1.2 meV, which is four spacings of the lower half of the modes. The modes have Bose–Einstein statistics, and the structure is frozen at every temperature. Anharmonicity, the long free paths of sound waves, any electrons' heat and a film's interfaces are left out.", "known_error": "It usually reads low, and it failed its check on films. For about 55 bulk oxide glasses at room temperature, it gave a median 0.8 of the measured value, and 0.65 to 1.1 for eight in ten. About a quarter of those were measured as diffusivities, which we multiplied by our own heat capacities. For 19 oxide and nitride films the median was 0.8 too, but that range was 0.5 to 1.6, and it predicted the changes between one laboratory's films no better than assuming none. In–Zn and In–Ga–Zn oxides read 0.45 to 0.75, and no oxide of Hf or Zr could be checked. Other temperatures are nearly unchecked, and the cold values can be much lower still, as Si₃N₄'s was at 100 K.", "at_300_k_w_per_m_k": 0.871, "along_x_y_and_z_at_300_k_w_per_m_k": [0.87, 0.87, 0.874], "by_temperature_w_per_m_k": {"100 K": 0.406, "150 K": 0.584, "200 K": 0.712, "250 K": 0.804, "300 K": 0.871, "400 K": 0.957, "500 K": 1.01, "600 K": 1.04}}, "dielectric_response": {"method": "Perturbation theory in r²SCAN+rVV10 by our DFT code, on a shifted 2×2×2 mesh, with the ions' part from the harmonic modes at Γ. One soft mode can dominate that part in a cell.", "known_error": "These weren't themselves checked against measurements. In 356 oxide cells both constants were a median 2% above those of a method in VASP, whose static constant erred by about 25% against measured oxides. That one was 1.6 to 1.8 times too high for five of nine films with much La or Zr, and only 0.4 to 0.6 of the four highest measured constants, those of Nb₂O₅, SrTa₂O₆, LaLuO₃ and a bismuth borate.", "electronic_dielectric_constant": 3.39, "static_dielectric_constant": 14.5, "mean_born_charges_e": {"Al": 2.71, "La": 4.04, "O": -2.11, "Zr": 4.64}}, "run_times": ["r²SCAN+rVV10 relaxation, perturbation theory with a field and Allen–Feldman sums in our DFT code (100 atoms): 446 s on 16 vCPUs (AMD EPYC)."]}